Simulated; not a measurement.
{"formula": "Ca2AlF7", "space_group": "Pnma", "property": "phonon spectrum", "method": {"name": "harmonic phonons by finite displacements in r²SCAN", "program": "Our DFT code for the forces and phonopy 4.13 for the interpolation, with our own scripts for the force constants and sums", "known_error": "In our tests of r²SCAN, 11 of 136 crystals with a measured structure had an imaginary mode, and in 7 crystals whose lowest mode was at 20i to 73i cm⁻¹, VASP's lay within 9 cm⁻¹ of it."}, "notes": ["The LO–TO splitting is from Born charges and ε∞ found by perturbation theory in our DFT code with r²SCAN.", "The optical frequencies at Γ are without the shift of the longitudinal modes.", "The zone's boundary is listed only where a wave doubles the cell.", "A negative frequency is an imaginary one.", "Wavevectors q are in the reciprocal axes of the conventional cell.", "The remaining notes are on the crystal's structure and ground state.", "The gap of a halide in r²SCAN is typically 25 to 35% too narrow, by our tests."], "caution": "Some of these results are doubtful; see the notes after them.", "structure": {"cell": {"a": 7.677, "b": 6.987, "c": 9.525}, "sites": [["Ca", "4c", 0.1161, 0.25, 0.2415], ["Ca", "4c", 0.3044, 0.25, 0.8936], ["Al", "4c", 0.3118, 0.25, 0.5564], ["F", "4c", 0.0331, 0.25, 0.0088], ["F", "4c", 0.0967, 0.25, 0.6263], ["F", "4c", 0.374, 0.25, 0.1281], ["F", "8d", 0.1294, 0.5712, 0.1853], ["F", "8d", 0.2485, 0.5736, 0.9246]], "relaxed_in": "r²SCAN", "starting_structure": "a measured one from the Crystallography Open Database"}, "values": {"has_imaginary_modes": null, "highest_frequency_cm-1": 705, "optical_frequencies_at_gamma_cm-1": [65, 68, 68, 76, 84, 84, 86, 94, 105, 107, 112, 114, 118, 120, 125, 132, 134, 137, 144, 149, 155, 155, 163, 167, 172, 175, 176, 179, 181, 188, 193, 196, 203, 209, 209, 216, 221, 221, 222, 225, 226, 234, 238, 243, 246, 247, 254, 257, 259, 260, 268, 270, 270, 270, 275, 276, 277, 279, 284, 286, 290, 294, 299, 300, 301, 310, 314, 317, 324, 331, 341, 346, 350, 352, 353, 359, 362, 362, 366, 370, 370, 389, 389, 394, 397, 402, 404, 413, 414, 421, 428, 433, 434, 438, 440, 442, 449, 458, 459, 470, 492, 546, 555, 569, 573, 573, 574, 576, 582, 592, 598, 606, 622, 627, 627, 644, 681], "highest_longitudinal_frequency_at_gamma_cm-1": 705, "frequencies_at_zone_boundary_cm-1": {"q = (0, 0, 1/2)": [43, 43, 52, 52, 72, 72, 79, 79, 90, 90, 98, 98, 107, 107, 109, 109, 134, 134, 145, 145, 147, 147, 155, 155, 159, 159, 167, 167, 171, 171, 172, 172, 181, 181, 203, 203, 207, 207, 210, 210, 215, 215, 227, 227, 238, 238, 250, 250, 250, 250, 252, 252, 253, 253, 275, 275, 276, 276, 280, 280, 284, 284, 296, 296, 301, 301, 312, 312, 320, 320, 323, 323, 344, 344, 346, 346, 355, 355, 365, 365, 370, 370, 374, 374, 399, 399, 403, 403, 405, 405, 414, 414, 418, 418, 428, 428, 433, 433, 446, 446, 461, 461, 479, 479, 563, 563, 572, 572, 575, 575, 579, 579, 607, 607, 616, 616, 632, 632, 682, 682], "q = (1/2, 0, 0)": [43, 43, 46, 46, 81, 81, 83, 83, 94, 94, 94, 94, 123, 123, 124, 124, 127, 127, 139, 139, 145, 145, 155, 155, 165, 165, 170, 170, 173, 173, 186, 186, 189, 189, 201, 201, 217, 217, 217, 217, 227, 227, 237, 237, 238, 238, 239, 239, 243, 243, 263, 263, 264, 264, 269, 269, 270, 270, 280, 280, 282, 282, 288, 288, 300, 300, 306, 306, 314, 314, 323, 323, 334, 334, 349, 349, 351, 351, 359, 359, 373, 373, 373, 373, 387, 387, 395, 395, 407, 407, 410, 410, 417, 417, 435, 435, 436, 436, 443, 443, 456, 456, 468, 468, 550, 550, 574, 574, 576, 576, 586, 586, 587, 587, 628, 628, 662, 662, 679, 679], "q = (0, 1/2, 1/2)": [53, 53, 71, 71, 77, 77, 92, 92, 105, 105, 105, 105, 127, 127, 134, 134, 140, 140, 141, 141, 146, 146, 152, 152, 170, 170, 171, 171, 175, 175, 185, 185, 191, 191, 204, 204, 207, 207, 208, 208, 214, 214, 221, 221, 227, 227, 240, 240, 243, 243, 245, 245, 255, 255, 258, 258, 259, 259, 279, 279, 288, 288, 292, 292, 302, 302, 311, 311, 317, 317, 325, 325, 345, 345, 345, 345, 351, 351, 354, 354, 364, 364, 366, 366, 386, 386, 390, 390, 413, 413, 419, 419, 425, 425, 444, 444, 452, 452, 459, 459, 467, 467, 469, 469, 568, 568, 568, 568, 578, 578, 580, 580, 618, 618, 623, 623, 637, 637, 650, 650], "q = (0, 1/2, 0)": [55, 55, 65, 65, 75, 75, 90, 90, 98, 98, 104, 104, 114, 114, 134, 134, 143, 143, 143, 143, 156, 156, 157, 157, 162, 162, 171, 171, 179, 179, 185, 185, 188, 188, 207, 207, 208, 208, 210, 210, 214, 214, 222, 222, 232, 232, 236, 236, 239, 239, 250, 250, 250, 250, 273, 273, 277, 277, 279, 279, 281, 281, 285, 285, 298, 298, 304, 304, 313, 313, 315, 315, 341, 341, 349, 349, 354, 354, 355, 355, 366, 366, 367, 367, 384, 384, 399, 399, 411, 411, 425, 425, 425, 425, 434, 434, 437, 437, 456, 456, 462, 462, 472, 472, 574, 574, 575, 575, 587, 587, 598, 598, 603, 603, 629, 629, 630, 630, 644, 644], "q = (1/2, 0, 1/2)": [66, 66, 67, 67, 71, 71, 79, 79, 93, 93, 99, 99, 100, 100, 119, 119, 139, 139, 145, 145, 154, 154, 155, 155, 167, 167, 167, 167, 169, 169, 175, 175, 199, 199, 210, 210, 214, 214, 218, 218, 219, 219, 231, 231, 233, 233, 242, 242, 247, 247, 252, 252, 258, 258, 262, 262, 278, 278, 278, 278, 288, 288, 291, 291, 299, 299, 314, 314, 314, 314, 318, 318, 331, 331, 347, 347, 360, 360, 361, 361, 372, 372, 383, 383, 396, 396, 399, 399, 407, 407, 416, 416, 418, 418, 419, 419, 433, 433, 440, 440, 454, 454, 461, 461, 566, 566, 573, 573, 574, 574, 575, 575, 606, 606, 613, 613, 665, 665, 676, 676], "q = (1/2, 1/2, 1/2)": [72, 72, 72, 72, 93, 93, 93, 93, 109, 109, 109, 109, 129, 129, 129, 129, 141, 141, 141, 141, 152, 152, 152, 152, 178, 178, 178, 178, 193, 193, 193, 193, 198, 198, 198, 198, 211, 211, 211, 211, 217, 217, 217, 217, 231, 231, 231, 231, 246, 246, 246, 246, 256, 256, 256, 256, 265, 265, 265, 265, 286, 286, 286, 286, 308, 308, 308, 308, 320, 320, 320, 320, 341, 341, 341, 341, 355, 355, 355, 355, 369, 369, 369, 369, 389, 389, 389, 389, 409, 409, 409, 409, 430, 430, 430, 430, 448, 448, 448, 448, 468, 468, 468, 468, 570, 570, 570, 570, 577, 577, 577, 577, 606, 606, 606, 606, 668, 668, 668, 668], "q = (1/2, 1/2, 0)": [72, 72, 72, 72, 86, 86, 86, 86, 106, 106, 106, 106, 131, 131, 131, 131, 148, 148, 148, 148, 156, 156, 156, 156, 168, 168, 168, 168, 190, 190, 190, 190, 202, 202, 202, 202, 209, 209, 209, 209, 216, 216, 216, 216, 233, 233, 233, 233, 246, 246, 246, 246, 255, 255, 255, 255, 269, 269, 269, 269, 290, 290, 290, 290, 306, 306, 306, 306, 324, 324, 324, 324, 340, 340, 340, 340, 355, 355, 355, 355, 371, 371, 371, 371, 388, 388, 388, 388, 410, 410, 410, 410, 426, 426, 426, 426, 434, 434, 434, 434, 469, 469, 469, 469, 574, 574, 574, 574, 582, 582, 582, 582, 610, 610, 610, 610, 662, 662, 662, 662]}, "dispersion_cm-1": {"(ζ, 0, 0)": {"ζ = 0": [0, 0, 0, 65, 68, 69, 76, 84, 84, 86, 94, 105, 107, 112, 114, 118, 120, "…", 627, 627, 644, 676, 705], "ζ = 1/4": [-11, 24, 63, 63, 69, 74, 78, 83, 84, 86, 101, 111, 113, 115, 118, "…", 630, 644, 657, 672, 697], "ζ = 1/2": [43, 43, 46, 46, 81, 81, 83, 83, 94, 94, 94, 94, 123, 123, 124, 124, 127, 127, 139, 139, 145, 145, 155, 155, 165, 165, 170, 170, 173, 173, "…", 586, 586, 587, 587, 628, 628, 662, 662, 679, 679]}, "(0, ζ, 0)": {"ζ = 0": [0, 0, 0, 65, 68, 69, 76, 84, 84, 86, 94, 105, 107, 112, 114, 118, 120, "…", 627, 627, 644, 659, 681], "ζ = 1/4*": [27, 38, 69, 71, 72, 75, 85, 86, 89, 91, 100, 106, 110, 113, 121, "…", 624, 627, 638, 653, 666], "ζ = 1/2": [55, 55, 65, 65, 75, 75, 90, 90, 98, 98, 104, 104, 114, 114, 135, 135, 143, 143, 143, 143, 156, 156, 157, 157, 162, 162, 171, 171, 179, 179, 185, 185, "…", 598, 598, 603, 603, 629, 629, 630, 630, 644, 644]}, "(0, 0, ζ)": {"ζ = 0": [0, 0, 0, 65, 68, 69, 76, 84, 84, 86, 105, 106, 107, 112, 114, 118, 120, "…", 627, 627, 644, 681, 683], "ζ = 1/4*": [14, 28, 61, 65, 66, 72, 76, 79, 83, 84, 97, 98, 100, 111, 117, "…", 625, 629, 639, 682, 683], "ζ = 1/2": [43, 43, 52, 52, 72, 72, 79, 79, 90, 90, 98, 98, 107, 107, 109, 109, 135, 135, 145, 145, 147, 147, 155, 155, 159, 159, 167, 167, 171, 171, "…", 579, 579, 607, 607, 616, 616, 632, 632, 682, 682]}}, "density_of_states": {"bin_width_cm-1": 40, "percent_of_modes": [0, 4, 7, 9, 8, 11, 10, 9, 7, 7, 8, 6, 0, 0, 7, 3, 3, 0], "percent_imaginary": "<0.1"}, "mean_frequency_cm-1": null, "zero_point_energy_meV_per_atom": null, "vibrational_entropy_J_per_K_mol_atoms": null, "isochoric_heat_capacity_J_per_K_mol_atoms": null}, "ground_state": {"method": "r²SCAN", "program": "our DFT code", "energy_above_hull_meV_per_atom": 1, "magnetic_order": "none"}, "notes_on_the_results": {"notes": ["The force constants are from frozen waves at 8 distinct wavevectors, on a superlattice that is at least 13 Å across. One more wave was calculated, where the interpolation was imaginary.", "It isn't settled whether any mode is imaginary. The lowest calculated mode is 11i cm⁻¹ at q = (1/4, 0, 0). That mode's stiffness is within the calculation's noise of zero. It has 66% of its kinetic energy on F and 26% on Ca. F moves furthest.", "The sums over the modes don't count as values, since they need every mode to be real, which is in doubt. With every imaginary mode taken as a real one of the same size, the sums over the zone give a mean frequency of 306 cm⁻¹, a zero-point energy of 57.0 meV per atom, and at 298 K an entropy of 21.7 and a heat capacity of 20.4 J/(K·mol of atoms). The lowest gap in the spectrum runs from 493 to 546 cm⁻¹.", "The dispersion's lines are in the reciprocal axes of the conventional cell, and run from Γ up to the wave that doubles the primitive cell. A point with * is interpolated, which is least sure for the lowest branches, and can make a real mode imaginary. At ζ = 0 the longitudinal modes have their shift for that direction. Here the interpolation may well make the lowest modes too soft. Only the lowest and the highest modes are listed, and … stands for the rest."]}, "run_times": {"this_property": ["Our DFT code, r²SCAN single point (40 atoms, 32 k-points): 50 s on 4 vCPUs (AMD EPYC).", "Our DFT code, r²SCAN single point, 170 runs: from 17 s (40 atoms, 32 k-points) to 1.7 min (160 atoms, 8 k-points) on 16 vCPUs (AMD EPYC), summing to 2.0 h.", "Our DFT code, r²SCAN DFPT permittivity and Born charges with their ground state (40 atoms, 24 k-points, further k-points of its own for the field's response): 28 s on 16 vCPUs (AMD EPYC).", "phonopy, phonon spectrum and thermal properties from given force constants (40 atoms): 10 s on 4 vCPUs (AMD EPYC).", "phonopy, phonon density of states from given force constants (40 atoms): 3 s on 4 vCPUs (AMD EPYC).", "phonopy, phonon dispersion from given force constants (40 atoms): 2 s on 4 vCPUs (AMD EPYC).", "Together these used 32 vCPU-hours."]}}